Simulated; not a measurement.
{"formula": "YbSe", "space_group": "Fm-3m", "property": "the f ion's valence, multiplet and levels, and the gap that they leave", "method": {"name": "the Hubbard-I limit, starting from the crystal as relaxed in r²SCAN+rVV10", "program": "Elk 10.2.4; Quantum ESPRESSO 7.5 for the free ion's tabulated level and orbital", "run_in": "PBEsol", "as_run": ["Hubbard-I limit, from all-electron PBEsol without spin in Elk, with Yb's 4f electrons held in its core. The model omits their mixing with the bands, and their crystal field. The count is changed on every Yb at once, so a dilute one's levels may differ."], "by_quantity": ["band gap: PBEsol with Hubbard-I f levels", "effective moment of the f ion: the free ion's multiplets, at 300 K", "valence of the f ion: Hubbard-I limit"], "in_general": "All-electron PBEsol holds the f electrons in the core. Half an electron more or fewer gives the energy to gain or lose one. The free ion's multiplets are added, scaled to the lanthanides' measured spectra and ionisation energies (NIST). Mixing, crystal field and relaxation are left out. The loss energy is within 0.4 eV of EuO's and Ce₂O₃'s measured gaps, the gain energy 1 eV under Eu₂O₃'s (arXiv:1203.6771, cond-mat/0503667). Elk gives the crystal's levels, Quantum ESPRESSO the free ion's level and orbital, and TRIQS its multiplets. Our own scripts integrate the orbital's repulsion, add these up and choose the valence.", "caveats": ["The f level, and any gap that it sets, moves by about 0.3 eV with the size of the sphere in which the f electrons are held."]}, "notes": ["Hubbard-I limit, from all-electron PBEsol without spin in Elk, with Yb's 4f electrons held in its core. The model omits their mixing with the bands, and their crystal field. The count is changed on every Yb at once, so a dilute one's levels may differ."], "caution": "Some of these results are doubtful; see the notes after them.", "structure": {"cell": {"a": 5.783}, "sites": [["Yb", "4a", 0, 0, 0], ["Se", "4b", 0.5, 0.5, 0.5]], "relaxed_in": "r²SCAN+rVV10", "starting_structure": "a measured one from the Crystallography Open Database"}, "values": {"f_ion's_valence_in_the_Hubbard-I_limit": 2, "energy_to_lift_an_f_electron_into_the_empty_bands_in_the_Hubbard-I_limit_in_eV": 1.1, "energy_to_bring_an_electron_from_the_filled_bands_into_the_f_shell_in_the_Hubbard-I_limit_in_eV": null, "gap_in_the_Hubbard-I_limit_where_it_is_zero_or_a_4f_level_sets_it_in_eV": 1.1, "PBEsol_gap_of_the_bands_other_than_f_at_the_valence_in_the_Hubbard-I_limit_in_eV": 1.4, "free_f_ion's_effective_moment_at_300_K_in_μB": 0}, "notes_on_the_results": {"notes": ["Yb is divalent here, with a full 4f shell. For each Yb, it would cost 1.1 eV to lift one into the empty bands.", "With divalent Yb, the other bands have a gap of 1.4 eV, which PBEsol usually makes 1 to 2 eV too small. The smallest gap is probably that from 4f to the empty bands, here 1.1 eV.", "Leaving the ion in an excited multiplet gives further strong peaks, which cost up to 1.3 eV more in photoemission."], "on_the_method": {"caveats": ["The smallest gap is probably that from 4f to the empty bands, here 1.1 eV."]}}, "run_times": {"this_calculation": ["Elk, PBEsol all-electron ground state with f electrons in the core, 2 runs (2 atoms): 15 to 20 s each on 4 vCPUs (Intel Xeon)."]}}